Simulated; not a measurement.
{"property": "capture of carriers at a defect's level", "host": "diamond", "formula": "C", "space_group": "Fd-3m", "defect": "a vacancy of C", "symbol": "v_C", "level": "(0/-1)", "method": "Every value is calculated by DFT, and not measured, in our plane-wave PAW DFT code. Each is under its method's name: the screened hybrid HSE06; DD-r²SCAN, which is r²SCAN with a share of 1/ε∞ = 0.173 of unscreened exact exchange; the middle-range hybrid HISS; or plain r²SCAN, whose gap is too narrow. The cell has 216 sites, on r²SCAN's lattice, with a shifted 2×2×2 k-mesh and smooth cutoffs centred on 390 eV (HSE06, DD-r²SCAN, HISS and r²SCAN). Each charge's start came from a search of many sites, shapes and spins in r²SCAN and HSE06, on an earlier build. HSE06 relaxed those starts. To find two states that a downhill path joins, one charge's structure is then given the other charge and relaxed. Each method relaxed both states at those spins, and followed each along the line through the minima, with closed shells kept unpolarised. Lower electronic states were searched for at both minima's structures, and not at the other points. The points take a looser SCF tolerance than the default, which moved a test's energy by under 0.2 meV. Where the carrier leaves its orbital on the defect, the difference of the two curves is extended as a straight line. Levels have Kumagai and Oba's correction (Phys. Rev. B 89, 195205), and count from that method's own band edges. Cross-sections follow Alkauskas, Yan and Van de Walle (Phys. Rev. B 90, 075202), on each method's anharmonic curves. All take HSE06's electron–phonon coupling with the bands within 26 meV of the edge, uncorrected for the cell's charge, and a point charge's Sommerfeld factor at HSE06's harmonic mean mass. That analysis is by our own code. There is no spin–orbit coupling, dispersion term, vibrational entropy or narrowing of the gap by vibrations.", "lab_check": {"result": "This kind missed most of the marks that were set before it was compared with measurements. Only its levels passed. The figures are HSE06's, mostly for Si, Ge and GaN, and no gate oxide or silicon nitride was checked.", "levels": "Passed in HSE06 and DD-r²SCAN, and missed in the other two. 55 of 57 were found, and missed by 0.13 eV on average (10% of the gap), and by up to 0.67. DD-r²SCAN's missed by 0.13, HISS's by 0.18 and r²SCAN's by 0.28. Differences within a host missed by 0.14 eV, which is 90% of their mean size, though those over 0.2 eV had the right sign in 93% of pairs. The only three in oxides (Ga₂O₃ and ZnO) were all about 0.4 eV too shallow (34 to 71% of their depth). HSE06's gaps of GaN and AlN are 8% too narrow, and the other hybrids' 5 to 16% too wide. Oxides' gaps may be further off.", "relaxation_energies": "Missed. 20 were too large by 0.17 eV on average (53% of the measured mean), as an offset and not a factor, and the other hybrids' were larger still. In GaN about 0.07 eV of that comes from how the measured ones are defined. Changes within a host were good to 28%, and those over 0.1 eV had the right sign in 96% of pairs. Ten phonon energies were 37% too low, largely as they leave out the ions beyond the cell.", "light": "Missed. All 16 energies were too low, by 0.45 eV on average (17%; DD-r²SCAN's missed by 12% and HISS's by 11%) and by up to 1.3 in ZnO, though changes over 0.2 eV within a host all had the right sign. Ten widths in GaN were within 11% on average, but their order was unreliable.", "cross_sections": "Missed badly. 30 of 44 got a value. The 16 that release under three times their relaxation energy were off by a median factor of 10, and by up to 10⁵. The other 14 were off by a median factor of about 6,000, and by up to 10¹⁰ or more, nearly all too low, as were all 7 at attractive centres.", "barriers": "Missed. The cross-sections' own had a value for only 11, which missed by 0.02 eV on average, or as much as their size. Of the 16 classical barriers on the curves, 8 were under 0.1 eV, and the rest were 0.12 to 2.3 eV. So a high barrier or a small cross-section here doesn't show that the real capture is slow."}, "known_error": "A random sample, of 69 levels of 25 defects, was repeated in HSE06 in a cell about twice as large, at one k-point. In gaps over 2 eV the levels moved by 0.3% of the gap on average, the relaxation energies by 1.5% of their mean and the barriers by 5% of theirs. In narrower gaps those were 1.3%, 7% and 27%, the last mostly in a few cases. Cross-sections typically moved under twofold, but at worst by over 10⁵ (in Ge). By the later, fuller set of those repeats, about one in nine distances between the minima, and one in seven Huang–Rhys factors, moved by 10% or more. Searching 26 crossings in all coordinates changed their barriers by about 20% of their mean, and lowered 5 by over 0.1 eV. In a small cell, VASP's HSE06 repeated 172 sums of the two relaxation energies to 0.3% of their mean in the wider gaps, and to 0.5% in the narrower. In one more it ended in another electronic state, and was 55% higher. A barrier that rests on an extended curve is rough. Searching 61 defects again, with three times the random moves, found a lower state at 7 of their 183 stable charges (4%).", "definitions": "Q is the mass-weighted distance along the straight line from the higher charge's minimum (x = 0) to the lower's (x = 1). A charge's relaxation energy is its energy at the other's structure above its own minimum. Its phonon energy is from the cell's curvature along Q about that minimum, and its Huang–Rhys factor counts the phonons in its relaxation. A barrier on the curves is the least classical energy at which the two states meet, with the carrier at its band's edge. Tunnelling or a crossing off the line can make a real activation energy far lower, and a repulsive centre's field adds to it. Marcus's is (released − λ)²/4λ, for the mean relaxation energy λ, where the two are within twofold. A capture is inverted if it releases more than the final charge's relaxation energy. Light's energies are vertical ones, between the level and that band's edge. They're given where they lie in the gap and both charges keep the carrier on the defect, and don't show that it glows. A width is at half height, for a Gaussian. It takes one vibration along the line for all those in the cell, and so is narrower than they would give wherever soft and stiff ones both take part. A cross-section is for direct capture by many phonons alone, into one final structure, and is the coefficient over √(3kT/m), with the density-of-states mass. It leaves out capture through excited or hydrogen-like states, other vibrations, Auger capture and light, so a real one can be far larger. The carrier is taken to be in its band, though many oxides trap holes by themselves. A host's atom between the sites, with an empty site beside it, has sometimes just swung aside by about 1 Å, with its bonds whole. A small v is a vacancy.", "notes_with_values_in_HSE06_unless_they_name_another_method": ["Some of these results are doubtful; see the notes after them."], "band_gap_eV": {"HSE06": 5.29, "DD-r²SCAN": 5.59, "HISS": 6.02, "r²SCAN": 4.36}, "level_above_valence_band_eV": {"HSE06": 2.14, "DD-r²SCAN": 2.26, "HISS": 2.51, "r²SCAN": 1.67}, "distance_between_the_minima_u½Å": {"HSE06": 0.39, "DD-r²SCAN": 0.39, "HISS": 0.39, "r²SCAN": 0.38}, "longest_move_of_an_atom_Å": {"HSE06": 0.04, "DD-r²SCAN": 0.05, "HISS": 0.05, "r²SCAN": 0.04}, "states": [{"charge": 0, "net_spin_μB": 2, "structure_in_HSE06": "A 4-fold site of C is empty.", "relaxation_energy_eV": {"HSE06": 0.11, "DD-r²SCAN": 0.12, "HISS": 0.12, "r²SCAN": 0.11}, "phonon_energy_meV": {"HSE06": 78, "DD-r²SCAN": 81, "HISS": 82, "r²SCAN": 79}, "Huang_Rhys_factor": {"HSE06": 1.4, "DD-r²SCAN": 1.4, "HISS": 1.5, "r²SCAN": 1.4}}, {"charge": -1, "net_spin_μB": 3, "structure_in_HSE06": "A 4-fold site of C is empty.", "relaxation_energy_eV": {"HSE06": 0.1, "DD-r²SCAN": 0.11, "HISS": 0.11, "r²SCAN": 0.1}, "phonon_energy_meV": {"HSE06": 76, "DD-r²SCAN": 78, "HISS": 78, "r²SCAN": 76}, "Huang_Rhys_factor": {"HSE06": 1.4, "DD-r²SCAN": 1.4, "HISS": 1.4, "r²SCAN": 1.3}}], "electron_capture": {"reaction": "v_C(0) + e⁻ → v_C(-1)", "centre": "neutral", "energy_released_eV": {"HSE06": 3.16, "DD-r²SCAN": 3.33, "HISS": 3.51, "r²SCAN": 2.69}, "barrier_on_the_curves_eV": {"HSE06": "over 2.5", "DD-r²SCAN": "over 2.5", "HISS": "over 2.5", "r²SCAN": "over 2.5"}, "Marcus's_barrier_eV": {"HSE06": "over 2.5", "DD-r²SCAN": "over 2.5", "HISS": "over 2.5", "r²SCAN": "over 2.5"}, "emitted_light_eV": {"HSE06": 3.06, "DD-r²SCAN": 3.22, "HISS": 3.4, "r²SCAN": 2.59}, "its_width_at_0_K_eV": {"HSE06": 0.2, "DD-r²SCAN": 0.21, "HISS": 0.21, "r²SCAN": 0.2}, "absorbed_light_that_frees_the_carrier_eV": {"HSE06": 3.27, "DD-r²SCAN": 3.45, "HISS": 3.63, "r²SCAN": 2.79}, "doubts_on_the_cross_section": "In HSE06 the capture releases over three times its relaxation energy, where one vibration gives far too little, and other routes usually take over. The coupling is that of one of several orbitals of nearly the same energy, so the carrier's own may differ.", "direct_multiphonon_cross_section_at_300_K_cm²": {"HSE06": "under 1e-24", "DD-r²SCAN": "under 1e-24", "HISS": "under 1e-24", "r²SCAN": "under 1e-24"}, "in_HSE06": {"coupling_eV_per_u½Å": 0.026, "coupling_taken_at": "v_C(-1)", "Sommerfeld_factor_at_300_K": 1.0}}, "hole_capture": {"reaction": "v_C(-1) + h⁺ → v_C(0)", "centre": "attractive", "energy_released_eV": {"HSE06": 2.14, "DD-r²SCAN": 2.26, "HISS": 2.51, "r²SCAN": 1.67}, "barrier_rests_on_an_extended_curve_in": "HSE06 and r²SCAN", "barrier_on_the_curves_eV": {"HSE06": "over 2.5", "DD-r²SCAN": "over 2.5", "HISS": "over 2.5", "r²SCAN": "over 2.5"}, "Marcus's_barrier_eV": {"HSE06": "over 2.5", "DD-r²SCAN": "over 2.5", "HISS": "over 2.5", "r²SCAN": "over 2.5"}, "emitted_light_eV": {"HSE06": 2.02, "DD-r²SCAN": 2.14, "HISS": 2.39, "r²SCAN": 1.57}, "its_width_at_0_K_eV": {"HSE06": 0.22, "DD-r²SCAN": 0.23, "HISS": 0.24, "r²SCAN": 0.22}, "absorbed_light_that_frees_the_carrier_eV": {"HSE06": 2.24, "DD-r²SCAN": 2.36, "HISS": 2.62, "r²SCAN": 1.77}, "doubts_on_the_cross_section": "In HSE06 the capture releases over three times its relaxation energy, where one vibration gives far too little, and other routes usually take over. An attractive centre often captures much faster through its hydrogen-like states.", "direct_multiphonon_cross_section_at_300_K_cm²": {"HSE06": "under 1e-24", "DD-r²SCAN": "under 1e-24", "HISS": "under 1e-24", "r²SCAN": "under 1e-24"}, "in_HSE06": {"coupling_eV_per_u½Å": 0.012, "coupling_taken_at": "v_C(0)", "Sommerfeld_factor_at_300_K": 16.0}}, "agreement_between_methods": {"the_level_lies": {"in the gap's lower half": "HSE06, DD-r²SCAN, HISS and r²SCAN"}, "the_lower_barrier_on_the_curves_is": {"neither, within 0.05 eV or both too high": "HSE06, DD-r²SCAN, HISS and r²SCAN"}, "the_electron's_capture_is": {"inverted": "HSE06, DD-r²SCAN, HISS and r²SCAN"}, "the_hole's_capture_is": {"inverted": "HSE06, DD-r²SCAN, HISS and r²SCAN"}, "range_of_λ_among_the_hybrids_as_percent_of_its_mean": 8}, "atoms_in_HSE06": {"orbital_that_takes_the_carrier": "By Löwdin's projections at x = 0.5 and one k-point, which can make like atoms differ, it has 63% on C1 (mostly p), and 4% on the half of the atoms that is furthest from the defect.", "bonds_and_near_distances_that_change_most_Å_from_0_to_-1": ["C3–C4 2.759 → 2.689", "C2–C4 2.759 → 2.689", "C3–C2 2.759 → 2.689", "C12–C5 1.568 → 1.550", "C6–C11 1.568 → 1.550", "C7–C13 1.568 → 1.550", "C8–C2 1.508 → 1.499", "C3–C10 1.508 → 1.499", "C4–C9 1.508 → 1.499"], "shortest_distances_between_a_vacancy's_neighbours_Å": ["C–C 2.68 → 2.69 (2.52 in the perfect crystal)", "C–C 2.68 → 2.69 (2.52 in the perfect crystal)", "C–C 2.68 → 2.69 (2.52 in the perfect crystal)", "C–C 2.76 → 2.69 (2.52 in the perfect crystal)", "C–C 2.76 → 2.69 (2.52 in the perfect crystal)", "C–C 2.76 → 2.69 (2.52 in the perfect crystal)"], "columns": "atom | place at x = 0, in Å from the defect's middle | move to x = 1, in Å | moments at x = 0 and 1, in μB", "nearest_atoms": ["C1 | 0.94 0.94 -0.94 | 0.02 0.02 -0.02 | -0.25 0.48", "C2 | -0.96 -0.96 -0.99 | 0.01 0.01 0.04 | 0.50 0.48", "C3 | 0.99 -0.96 0.96 | -0.04 0.01 -0.01 | 0.50 0.48", "C4 | -0.96 0.99 0.96 | 0.01 -0.04 -0.01 | 0.50 0.48", "C5 | 1.76 1.76 0.01 | 0.01 0.01 -0.02 | -0.01 0.03", "C6 | -0.01 1.76 -1.76 | 0.02 0.01 -0.01 | -0.01 0.03", "C7 | 1.76 -0.01 -1.76 | 0.01 0.02 -0.01 | -0.01 0.03", "C8 | -1.77 -1.77 -0.01 | -0.01 -0.01 0.00 | 0.03 0.03", "C9 | -1.77 0.01 1.77 | -0.01 0.00 0.01 | 0.03 0.03", "C10 | 0.01 -1.77 1.77 | 0.00 -0.01 0.01 | 0.03 0.03", "C11 | 0.89 2.67 -2.67 | 0.00 0.01 -0.01 | -0.02 0.03", "C12 | 2.67 2.67 -0.89 | 0.01 0.01 0.00 | -0.02 0.03", "C13 | 2.67 0.89 -2.67 | 0.01 0.00 -0.01 | -0.02 0.03"]}, "curves_in_HSE06": {"columns": "x | Q in u½Å | the cell's energy in eV above its own minimum, of v_C(0) | of v_C(-1). Brackets mark a point that the curve leaves out, as one charge's electrons are changing their state there or before it, and a dash one that wasn't obtained.", "points": ["-4.89 | -1.90 | 2.596 | 3.481", "-3.57 | -1.39 | 1.397 | 2.121", "-2.33 | -0.91 | 0.598 | 1.135", "-1.12 | -0.44 | 0.139 | 0.464", "0.00 | 0.00 | 0.000 | 0.104", "0.25 | 0.10 | 0.007 | 0.058", "0.50 | 0.19 | 0.028 | 0.026", "0.75 | 0.29 | 0.062 | 0.007", "1.00 | 0.39 | 0.111 | 0.000", "2.16 | 0.84 | 0.520 | 0.141", "3.39 | 1.32 | 1.283 | 0.602", "4.65 | 1.81 | 2.401 | 1.401", "5.96 | 2.32 | (2.708) | 2.602"]}, "host_crystal": {"primitive_cell_Å": ["0.0000 1.7799 -1.7799", "-1.7799 -1.7799 0.0000", "0.0000 1.7799 1.7799"], "supercell_matrix": [[-3, 0, 3], [-3, 0, -3], [-3, -6, -3]], "nearest_image_Å": 10.7, "means_over_directions_in_r²SCAN": {"optical_permittivity": 5.78, "static_permittivity": 5.78}, "masses_of_one_band_and_valley_in_HSE06": {"electron": {"density_of_states": 0.48, "harmonic_mean": 0.37}, "hole": {"density_of_states": 0.61, "harmonic_mean": 0.33}}}, "notes_on_the_results": {"notes_with_values_in_HSE06_unless_they_name_another_method": ["This v_C(0) lies 0.11 eV above the lowest that was found at that charge, which has a net spin of 0 μB against this one's 2. The level between the two charges' lowest states is at 2.25 eV from the valence band's edge.", "One carrier changes the net spin by only 1 μB, so no single capture joins the two charges' lowest states."]}, "run_times": ["HSE06 relaxation and search for lower electronic states in our DFT code, 4 runs (215 atoms): 27 to 50 s each on one H200.", "HSE06 in our DFT code: both charges' relaxations, the points of both curves, and the searches for lower electronic states (215 atoms): 208 s on one H200.", "HSE06 relaxation of the perfect supercell, and band edges in the primitive cell, in our DFT code (216 atoms): 9 s on one H200.", "HSE06 electron–phonon couplings with the band edges in our DFT code (215 atoms): 122 s on one H200.", "DD-r²SCAN in our DFT code: both charges' relaxations, the points of both curves, and the searches for lower electronic states (215 atoms): 201 s on one H200.", "DD-r²SCAN relaxation of the perfect supercell, and band edges in the primitive cell, in our DFT code (216 atoms): 15 s on one H200.", "HISS in our DFT code: both charges' relaxations, the points of both curves, and the searches for lower electronic states (215 atoms): 234 s on one H200.", "HISS relaxation of the perfect supercell, and band edges in the primitive cell, in our DFT code (216 atoms): 27 s on one H200.", "r²SCAN in our DFT code: both charges' relaxations, the points of both curves, and the searches for lower electronic states (215 atoms): 983 s on 32 vCPUs (AMD EPYC).", "r²SCAN relaxation of the perfect supercell, and band edges in the primitive cell, in our DFT code (216 atoms): 27 s on 32 vCPUs (Intel Xeon)."]}